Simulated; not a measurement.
{"formula": "SrPuV2O8", "space_group": "I-4m2", "property": "refractive index and optical absorption", "method": {"name": "r²SCAN by independent particles, moved to HSE06's gap, without excitons, local fields, phonons or spin–orbit coupling", "program": "dft", "known_error": "We have no test on magnets, and in our tests on 54 other crystals with direct gaps over 1.2 eV, it missed the refractive index measured below the gap by 3% on average."}, "notes": ["In a magnet one shift for all transitions is crude, and those within an ion's own shell, which colour many such crystals, are missing. Its magnetic order, with its orbitals, has less symmetry than the given structure, and so adds to any difference between polarisations. Domains, or warmth, would average that part out. With Pu, spin–orbit coupling could lower the edge by anything from almost nothing to about 1.2 eV, and no value from this spectrum is corrected for that. If p, d or f levels of Pu form a band edge, spin–orbit coupling mixes them, which can brighten a weak or forbidden transition, though not one that parity forbids. r²SCAN misplaces the f levels of Pu, so the transitions from or to them are unreliable.", "Spin–orbit coupling, which is left out, splits a partly filled f shell, and may change the gap and this spectrum markedly.", "The onsets share the error of HSE06's gap. We have no test on such magnets, and in our tests on four magnetic dioxides of actinides HSE06 missed the measured gap by 0.3 eV on average.", "Coordinates of k are in the reciprocal axes of the conventional cell.", "The remaining notes are on the crystal's structure and ground state.", "A partly filled 5f shell has several states in r²SCAN, and a calculation can end in one that is up to 0.1 eV per atom above the lowest, with another gap and another ranking of the magnetic orders.", "r²SCAN puts the filled 5f levels of plutonium too high and the empty ones too low, so the real gap may be much wider than r²SCAN's, as it was by 1.5 to 2 eV in our tests of three dioxides.", "r²SCAN can choose the wrong magnetic order, or give one to a crystal that really has none."], "caution": "Some of these results are doubtful; see the notes after them.", "structure": {"cell": {"a": 7.333, "c": 6.376}, "sites": [["Sr", "2a", 0, 0, 0], ["Pu", "2c", 0, 0.5, 0.25], ["V", "2b", 0, 0, 0.5], ["V", "2d", 0, 0.5, 0.75], ["O", "8i", 0.1884, 0, 0.6597], ["O", "8i", 0.3283, 0, 0.0692]], "relaxed_in": "r²SCAN", "starting_structure": "a calculated one from the Alexandria database"}, "values": {"refractive_index_at_long_wavelengths": 2.07, "electronic_permittivity": 4.3, "refractive_index_at_589_nm": 2.15, "refractive_index_at_589_nm_by_polarisation": {"across c": 2.08, "along c": 2.28}, "birefringence_at_long_wavelengths": 0.189, "birefringence_at_589_nm": 0.208, "abbe_number": 18, "onset_of_direct_absorption_at_1_per_μm_eV": 3.19, "onset_above_band_gap_eV": 0.01, "onset_of_direct_absorption_at_10_per_μm_eV": 3.37, "direct_absorption_at_589_nm_per_μm": 0, "efficiency_of_an_ideal_solar_cell_0.5_μm_thick_by_direct_absorption_percent": 2.8}, "ground_state": {"method": "r²SCAN", "program": "dft", "energy_above_hull_meV_per_atom": 0, "magnetic_order": "ferromagnetic", "kind_of_order_is_decided_in_this_method": false}, "notes_on_the_results": {"notes": ["Every transition is moved up by 1.57 eV, which makes the least direct gap 3.18 eV, as in HSE06. That is also its band gap.", "The transition across r²SCAN's least direct gap, at a point near k = (0.42, 0, 0), is forbidden or nearly so: its Kane energy 2|p|²/m is under 0.01 eV. The first transition at that point whose mean Kane energy is 1 eV or more lies 2.79 eV higher.", "The polarisations' onsets lie close together: their spread, from where one reaches 1 per μm to where all do, is 0.07 eV.", "Up to 10 eV, the mean ε₂, smoothed by 0.1 eV, has peaks of 1.2 at 3.4 eV, 4.7 at 6.2 eV and 5.1 at 8.3 eV.", "Sunlight (AM1.5G) offers 1.1 mA/cm² above the band gap of 3.18 eV, of which a film 500 nm thick on a mirror, with no reflection at its front, absorbs 1.1. With only the radiative loss of a perfect absorber with that gap, a film's efficiency would be 2.8%.", "The order of its spins splits polarisations that the given structure makes alike, so the spread of the onsets is unsure, and the birefringence may owe something to that order.", "The remaining notes are on the crystal's structure and ground state.", "The ground state's moments on plutonium are the spins alone, without the orbital moments that spin–orbit coupling brings. The real moments on plutonium, and their order, may be quite different, or they may vanish.", "The magnetic order is undecided, since the lowest states are too close to rank with confidence.", "The gap depends on the order: in r²SCAN and on the same k-points, another state, with opposed spins and no net moment, has a gap that is 0.10 eV wider.", "A distortion to a lower symmetry strains the crystal by up to 0.3% and shifts atoms by up to 0.05 Å, which is averaged out in the structure that is given."]}, "run_times": {"this_property": ["HSE06 single point with band energies, 2 runs (12 atoms, 45 k-points, bands at 7 k-points, spin-polarised): 20 to 22 min each on 16 vCPUs (Intel Xeon).", "PBEsol+U single point, 2 runs (12 atoms, 16 k-points, spin-polarised): 12 to 27 s each on 4 vCPUs (Intel Xeon).", "PBEsol+U search for the lowest filling of the orbitals (12 atoms, 16 k-points, spin-polarised, light settings): 64 s on 4 vCPUs (Intel Xeon).", "r²SCAN single point with independent-particle optics, 2 runs (12 atoms, 6×6×6 k-mesh, spin-polarised): 63 s (1 k-point for the optics, 45 empty bands) and 6.7 min (64 empty bands, k·p interpolation between the k-points) on 16 vCPUs (Intel Xeon).", "Together these used 13 vCPU-hours."]}}